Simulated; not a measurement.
{"formula": "K3NiO2", "space_group": "P4_2/mnm", "property": "relaxed structure and formation energy", "method": {"name": "r²SCAN", "program": "dft", "known_error": "On oxides and halides in our tests, it missed measured formation enthalpies by 0.07 eV per atom and volumes by 1% on average. Its competing phases and elements may have used one too. Put on one zero, their energies agreed within 0.13 meV per atom in nine of ten, but about one magnetic run in fifty ended in another state."}, "notes": ["A learned potential took the relaxation's first steps, and DFT finished it. No distortion of lower symmetry was looked for, except any that an order of spins or orbitals brings, so the crystal may be unstable against one.", "The hull is built from a list of measured and predicted phases of these elements, in the same method. Most of those were relaxed by a learned potential and then loosely by DFT, which in a few left the potential's cell as it was.", "In our tests the cohesive energies of 22 transition metals missed by 0.4 eV per atom on average, and a compound carries its elements' errors in proportion.", "A label such as K1 counts that element's sites, in the structure's order.", "The formation energy is relative to bcc K, ferromagnetic fcc Ni and O₂ molecules.", "r²SCAN can choose the wrong magnetic order, or give one to a crystal that really has none."], "caution": "Some of these results are doubtful; see the notes after them.", "structure": {"cell": {"a": 6.048, "c": 6.901}, "sites": [["K", "2a", 0, 0, 0], ["K", "4d", 0, 0.5, 0.25], ["Ni", "2b", 0, 0, 0.5], ["O", "4f", 0.2951, 0.2951, 0]], "relaxed_in": "r²SCAN", "before_relaxation": {"source": "a calculated one from the Materials Project", "space_group": "P4_2/mnm", "cell": {"a": 6.113, "c": 7.041}, "sites": [["K", "2a", 0, 0, 0], ["K", "4d", 0, 0.5, 0.25], ["Ni", "2b", 0, 0, 0.5], ["O", "4f", 0.2924, 0.2924, 0]]}}, "values": {"formation_energy_eV_per_atom": -1.165, "energy_above_hull_meV_per_atom": 0, "cohesive_energy_eV_per_atom": 3.31, "band_gap_eV": 0.84, "gap_is_direct": false, "least_direct_gap_eV": 0.88, "density_g_per_cm3": 2.74, "volume_Å3_per_atom": 21.03, "magnetic_order": "ferromagnetic", "kind_of_order_is_decided_in_this_method": false, "net_moment_μB_per_formula_unit": 1.0, "dimensions_of_bonding": 3, "is_polar": false, "nearest_neighbours_Å": {"Ni–O": 1.75, "K–O": 2.52}, "neighbours": {"K1": "2 O at 2.52 Å (180° apart)", "K2": "4 O at 2.77 Å [KO₄ tetrahedron, angles 103 to 113°]", "Ni": "2 O at 1.75 Å (180° apart)", "O": "1 Ni at 1.75 Å and 5 K (1 at 2.52 and 4 at 2.77 Å) [ONiK₅ octahedron, angles 77 to 101°]"}, "shortest_distances_of_other_pairs_Å": {"K–K": 3.45, "K–Ni": 3.45}, "lowest_mixture_of_other_formulas": [{"formula": "K2O", "space_group": "Fm-3m", "share_of_atoms": 0.5, "formation_energy_eV_per_atom": -1.167, "structure_is_from": "the Materials Project"}, {"formula": "K2NiO2", "space_group": "I4/mmm", "share_of_atoms": 0.417, "formation_energy_eV_per_atom": -1.336, "structure_is_from": "the Materials Project"}, {"formula": "Ni", "share_of_atoms": 0.083}], "energy_above_that_mixture_meV_per_atom": -25}, "measured": ["Measured on K3NiO2 (P41212): volume 21.34 Å³/atom (diffraction)."], "notes_on_the_results": {"notes": ["Another structure of this formula, a measured one (COD 1517826) in space group P4_12_12, lies 1 meV per atom below the crystal, which counts as a tie, and its volume is about 2% smaller.", "The relaxed crystal is itself among the listed phases, one from the Materials Project, and the Materials Project or the COD lists a sample in its space group.", "The magnetic order is undecided, since the lowest states are too close to rank with confidence.", "The gap depends on the order: in r²SCAN and on the same k-points, another state, with opposed spins and no net moment, has a gap that is 0.09 eV wider.", "The band gap is indirect, from a point near k = (0.18, 0.18, 0) to A. Both edges of the gap belong to the minority spin. The least direct gap within one spin lies at A. Here k is in the reciprocal axes of the conventional cell.", "Without a U, the gap in r²SCAN of a compound with moments on an open d shell can be several times too narrow."]}, "run_times": {"relaxation_and_ground_state": ["r²SCAN single point, 11 runs (12 atoms): from 9 s (36 k-points, spin-polarised) to 26 s (256 k-points, spin-polarised) on 4 vCPUs (AMD EPYC), summing to 2.6 min.", "r²SCAN single point, 7 runs (24 atoms, spin-polarised): from 11 s (4×4×4 k-mesh, light settings) to 17 s (72 k-points) on 16 vCPUs (AMD EPYC), summing to 89 s.", "r²SCAN relaxation (12 atoms, 5×5×5 k-mesh, spin-polarised, 5 steps): 11 s on 16 vCPUs (AMD EPYC).", "r²SCAN single point with band energies (12 atoms, 144 k-points, bands at 79 k-points, spin-polarised): 14 s on 16 vCPUs (AMD EPYC).", "r²SCAN single point with band energies (12 atoms, 144 k-points, bands at 10 k-points, spin-polarised): 21 s on 4 vCPUs (AMD EPYC).", "Together these used 42 vCPU-minutes."]}}